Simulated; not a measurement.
{"formula": "Na2TlOsBr8", "space_group": "P2/m", "property": "magnetic ground state among collinear orders", "method": {"name": "r²SCAN+rVV10", "program": "dft", "known_error": "On insulators without a U in our tests, it told rightly whether a magnet has a net moment or is an antiferromagnet in 124 of 135, missed measured ordered moments by 0.4 μB on average, and gave an order to 9 of 22 that really have none. Its competing phases and elements may have used any of our builds. Put on one zero, their energies agreed within 0.13 meV per atom in nine of ten, but about one magnetic run in fifty ended in another state."}, "notes": ["The moments are spins alone, and a site's is that within a sphere whose radius is about 0.4 of its atom's shortest bond. That holds only a third to three quarters of a 4d or 5d ion's spin.", "A label such as Br2 counts that element's sites, in the structure's order.", "The values with spin–orbit coupling rest on a further run, with no atom moved and the spins started along c. All the others leave it out.", "Without a U, the gap in r²SCAN+rVV10 of a compound with moments on an open d shell can be several times too narrow.", "The magnetic orders were compared without spin–orbit coupling, which is strong on Os, and can change which is lowest."], "caution": "Some of these results are doubtful; see the notes after them.", "structure": {"cell": {"a": 6.01, "b": 8.152, "c": 7.005, "beta": 92.14}, "sites": [["Na", "2i", 0, 0.2457, 0], ["Tl", "1c", 0, 0, 0.5], ["Os", "1f", 0, 0.5, 0.5], ["Br", "2m", 0.2754, 0, 0.1864], ["Br", "2n", 0.2369, 0.5, 0.2126], ["Br", "4o", 0.2422, 0.2808, 0.6462]], "relaxed_in": "r²SCAN+rVV10", "starting_structure": "a calculated one from the Alexandria database"}, "values": {"magnetic_order": "antiferromagnetic", "kind_of_order_is_decided_in_this_method": true, "net_moment_μB_per_formula_unit": 0.0, "site_moments_μB": {"Os": [0.73, -0.73], "Br2": [0.03, -0.03]}, "with_spin_orbit": {"sizes_of_spin_moments_μB": {"Os": 0.67}}, "without_it_on_the_same_k_points": {"sizes_of_spin_moments_μB": {"Os": 0.73}}, "list_of_orders": [{"order": "the ground state's order (spins opposed in all of the Os–Os pairs at 6.02 Å, all at 7.01 Å and all at 8.14 Å)", "energy_meV_per_magnetic_atom": -8.9}, {"order": "spins opposed in all of the Os–Os pairs at 6.02 Å, all at 7.01 Å and none at 8.14 Å", "energy_meV_per_magnetic_atom": -6.4}, {"order": "spins opposed in none of the Os–Os pairs at 6.02 Å, all at 7.01 Å and all at 8.14 Å", "energy_meV_per_magnetic_atom": -6.2}, {"order": "spins opposed in all of the Os–Os pairs at 6.02 Å, none at 7.01 Å and all at 8.14 Å", "energy_meV_per_magnetic_atom": -5.4}, {"order": "parallel spins", "energy_meV_per_magnetic_atom": 0}]}, "ground_state": {"method": "r²SCAN+rVV10", "program": "dft", "energy_above_hull_meV_per_atom": 48}, "notes_on_the_results": {"notes": ["By their coarse meshes of k-points, the list's energies can be several meV off.", "Spins are opposed in all of the Os–Os pairs at 6.01 Å and in all at 7.00 Å. The spins form alternating (1 1 −1) layers, 4.0 Å apart. With its spins parallel, the net moment is 1.00 μB per formula unit, which counts the spin outside the spheres too.", "This is the lowest state found from 13 collinear starts. The list's distances and energies, per Os, are from rougher runs with fewer k-points, on the structure relaxed from parallel spins. With the two compared states relaxed and with the full k-points, this state lies 9.0 meV per Os below parallel spins. The list leaves out further states, from −4.3 up."]}}